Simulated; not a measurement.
{"formula": "TlPdF4", "space_group": "C2/c", "property": "refractive index and optical absorption", "method": {"name": "r²SCAN by independent particles, moved to HSE06's gap, without excitons, local fields, phonons or spin–orbit coupling", "program": "dft", "known_error": "We have no test on magnets, and in our tests on 54 other crystals with direct gaps over 1.2 eV, it missed the refractive index measured below the gap by 3% on average."}, "notes": ["Spin–orbit coupling, which is left out, may change the gap and this spectrum.", "The onsets share the error of HSE06's gap. In our one test on a magnet of a 4d or 5d metal HSE06's gap was about 2 eV wider than the measured one, and in 44 magnetic insulators of 3d metals it missed by 0.7 eV on average.", "The remaining notes are on the crystal's structure and ground state.", "r²SCAN can choose the wrong magnetic order, or give one to a crystal that really has none."], "caution": "Some of these results are doubtful; see the notes after them.", "structure": {"cell": {"a": 13.335, "b": 5.362, "c": 5.584, "beta": 110.14}, "sites": [["Tl", "4e", 0, 0.2195, 0.25], ["Pd", "4c", 0.25, 0.25, 0], ["F", "8f", 0.106, 0.3728, 0.9292], ["F", "8f", 0.1993, 0.0734, 0.6655]], "relaxed_in": "r²SCAN", "starting_structure": "a calculated one from the Alexandria database"}, "values": {"refractive_index_at_long_wavelengths": 2.14, "electronic_permittivity": 4.59, "refractive_index_at_589_nm": 2.7, "refractive_index_at_589_nm_by_polarisation": {"nearly perpendicular to the bc plane": 2.28, "at 4° from c": 2.83, "along b": 2.94}, "birefringence_at_long_wavelengths": 0.125, "birefringence_at_589_nm": 0.664, "abbe_number": null, "onset_of_direct_absorption_at_1_per_μm_eV": 1.97, "onset_above_band_gap_eV": 0.11, "onset_of_direct_absorption_at_10_per_μm_eV": 2.1, "direct_absorption_at_589_nm_per_μm": 11, "efficiency_of_an_ideal_solar_cell_0.5_μm_thick_by_direct_absorption_percent": 22.4}, "ground_state": {"method": "r²SCAN", "program": "dft", "energy_above_hull_meV_per_atom": 27, "magnetic_order": "antiferromagnetic"}, "notes_on_the_results": {"notes": ["Every transition is moved up by 0.96 eV, which makes the least direct gap 1.86 eV, as in HSE06. That is also its band gap.", "The transition across r²SCAN's least direct gap is forbidden or nearly so: its Kane energy 2|p|²/m is under 0.01 eV. No transition at that point up to 3.0 eV higher has a mean Kane energy of 1 eV.", "The polarisations' onsets lie close together: their spread, from where one reaches 1 per μm to where all do, is 0.05 eV.", "Up to 9 eV, the mean ε₂, smoothed by 0.1 eV, has peaks of 4.5 at 3.1 eV, 1.6 at 5.0 eV and 5.4 at 6.7 eV.", "Light of 589 nm lies above the direct gap, so the index there is the real part of a complex one, which we haven't tested and which can change fast with the wavelength. The mean index doesn't rise from 656 nm to 486, where it is 2.52 and 2.38, so it has no Abbe number.", "Sunlight (AM1.5G) offers 17.9 mA/cm² above the band gap of 1.86 eV, of which a film 500 nm thick on a mirror, with no reflection at its front, absorbs 15.6. With only the radiative loss of a perfect absorber with that gap, a film's efficiency would be 22.4%. That is as uncertain as the absorption near the edge.", "The shift exceeds the gap that it corrects, so the strength of the absorption near the edge is uncertain. Where that absorption is strong, the index is uncertain too, even at long wavelengths. In a magnet one shift for all transitions is crude, and those within an ion's own shell, which colour many such crystals, are missing. With Tl, spin–orbit coupling could lower the edge by anything from almost nothing to about 1.2 eV, and no value from this spectrum is corrected for that. If p, d or f levels of Tl form a band edge, spin–orbit coupling mixes them, which can brighten a weak or forbidden transition, though not one that parity forbids.", "The remaining notes are on the crystal's structure and ground state.", "Without a U, the gap in r²SCAN of a compound with moments on an open d shell can be several times too narrow."]}, "run_times": {"this_property": ["HSE06 single point with band energies (24 atoms, 18 k-points, bands at 8 k-points, spin-polarised): 44 s on 16 vCPUs (AMD EPYC).", "r²SCAN single point with independent-particle optics (24 atoms, 120 k-points, 60-point k-mesh for the optics, 216 bands, k·p interpolation between the k-points, spin-polarised): 89 s on 16 vCPUs (Intel Xeon).", "r²SCAN single point with independent-particle optics (24 atoms, 120 k-points, 1 k-point for the optics, 52 empty bands, spin-polarised): 54 s on 16 vCPUs (AMD EPYC).", "Together these used 50 vCPU-minutes."]}}